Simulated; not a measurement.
{"formula": "SiAs2", "space_group": "Pbam", "property": "phonon spectrum", "method": {"name": "harmonic phonons by finite displacements in r²SCAN+rVV10", "program": "The DFT code for the forces and phonopy 4.13 for the interpolation, with our own scripts for the force constants and sums", "known_error": "In our tests of r²SCAN on insulators without moments, the highest optical frequency at Γ, without any longitudinal shift, was typically 1.3% from the measured one (91 crystals) and the entropy at 298 K 1.2% (62), with nine in ten within about 6 and 4%, but one soft polar mode was 30% too low."}, "notes": ["The force constants are from frozen waves at 8 distinct wavevectors, on a superlattice that is at least 7 Å across.", "The LO–TO splitting is from Born charges and ε∞ found by perturbation theory with r²SCAN.", "The sums over the modes are given whether or not the crystal survives to each temperature, and leave out anharmonicity and thermal expansion.", "An instability between the calculated wavevectors could be missed, as could a weak one to a uniform strain.", "The Debye temperature is that of a Debye spectrum with the same mean frequency, and can lie far from the usual one, which rests on the sound waves.", "The dispersion's lines are in the reciprocal axes of the conventional cell, and run from Γ up to the wave that doubles the primitive cell. A point with * is interpolated, which is least sure for the lowest branches, and can make a real mode imaginary. At ζ = 0 the longitudinal modes have their shift for that direction. On a superlattice under 10 Å across, a low mode with * can be off by half or more, as one was in our test of HfVGe.", "Wavevectors q are in the reciprocal axes of the conventional cell.", "The remaining notes are on the crystal's structure and ground state.", "The gap in r²SCAN+rVV10 is typically 20 to 30% too narrow, by our tests."], "caution": "Some of these results are doubtful; see the notes after them.", "structure": {"cell": {"a": 10.171, "b": 15.047, "c": 3.65}, "sites": [["Si", "4g", 0.0918, 0.1462, 0], ["Si", "4h", 0.1897, 0.7641, 0.5], ["As", "4g", 0.1671, 0.2942, 0], ["As", "4g", 0.2277, 0.5449, 0], ["As", "4h", 0.0472, 0.8896, 0.5], ["As", "4h", 0.0983, 0.6141, 0.5]], "relaxed_in": "r²SCAN+rVV10", "starting_structure": "a calculated one from the Materials Project"}, "values": {"has_imaginary_modes": false, "highest_frequency_cm-1": 445, "optical_frequencies_at_gamma_cm-1": [20, 26, 42, 50, 57, 61, 62, 63, 66, 75, 82, 85, 89, 91, 93, 98, 98, 104, 106, 118, 118, 136, 137, 139, 139, 144, 146, 149, 151, 184, 186, 188, 191, 199, 202, 214, 216, 228, 228, 228, 229, 262, 262, 263, 264, 362, 362, 363, 363, 369, 371, 373, 374, 376, 377, 378, 378, 396, 397, 399, 400, 401, 402, 420, 421, 433, 435, 443, 445], "frequencies_at_zone_boundary_cm-1": {"q = (0, 1/2, 0)": [13, 13, 17, 17, 30, 30, 54, 54, 62, 62, 64, 64, 78, 78, 87, 87, 92, 92, 98, 98, 105, 105, 118, 118, 136, 136, 140, 140, 145, 145, 149, 149, 185, 185, 190, 190, 201, 201, 215, 215, 228, 228, 229, 229, 262, 262, 264, 264, 362, 362, 363, 363, 371, 371, 374, 374, 376, 376, 378, 378, 396, 396, 400, 400, 402, 402, 420, 420, 434, 434, 444, 444], "q = (1/2, 1/2, 0)": [24, 24, 40, 40, 45, 45, 49, 49, 54, 54, 55, 55, 84, 84, 85, 85, 91, 91, 93, 93, 114, 114, 114, 114, 133, 133, 134, 134, 148, 148, 151, 151, 186, 186, 188, 188, 208, 208, 208, 208, 228, 228, 228, 228, 263, 263, 264, 264, 362, 362, 362, 362, 374, 374, 374, 374, 376, 376, 376, 376, 397, 397, 398, 398, 415, 415, 419, 419, 437, 437, 438, 438], "q = (1/2, 0, 0)": [26, 26, 38, 38, 44, 44, 50, 50, 53, 53, 56, 56, 81, 81, 88, 88, 91, 91, 93, 93, 114, 114, 114, 114, 132, 132, 135, 135, 146, 146, 152, 152, 187, 187, 188, 188, 207, 207, 210, 210, 228, 228, 228, 228, 263, 263, 263, 263, 362, 362, 362, 362, 373, 373, 375, 375, 376, 376, 376, 376, 397, 397, 398, 398, 415, 415, 419, 419, 437, 437, 438, 438], "q = (0, 0, 1/2)": [80, 82, 84, 84, 87, 88, 88, 89, 90, 90, 91, 101, 107, 109, 113, 113, 120, 126, 136, 137, 140, 141, 141, 144, 148, 150, 152, 153, 153, 153, 155, 155, 199, 199, 201, 202, 204, 206, 217, 218, 228, 228, 229, 229, 230, 230, 230, 230, 361, 361, 362, 362, 366, 367, 367, 368, 371, 375, 377, 377, 378, 379, 385, 386, 388, 388, 411, 411, 411, 411, 433, 436], "q = (0, 1/2, 1/2)": [82, 82, 85, 85, 86, 86, 89, 89, 89, 89, 96, 96, 110, 110, 111, 111, 123, 123, 136, 136, 141, 141, 143, 143, 151, 151, 151, 151, 153, 153, 154, 154, 200, 200, 201, 201, 205, 205, 218, 218, 228, 228, 229, 229, 230, 230, 230, 230, 361, 361, 362, 362, 366, 366, 368, 368, 373, 373, 377, 377, 379, 379, 386, 386, 388, 388, 411, 411, 411, 411, 435, 435], "q = (1/2, 1/2, 1/2)": [82, 82, 87, 87, 89, 89, 89, 89, 98, 98, 100, 100, 102, 102, 102, 102, 133, 133, 134, 134, 137, 137, 137, 137, 150, 150, 153, 153, 153, 153, 154, 154, 200, 200, 201, 201, 212, 212, 212, 212, 229, 229, 229, 229, 229, 229, 229, 229, 364, 364, 364, 364, 366, 366, 366, 366, 372, 372, 375, 375, 378, 378, 379, 379, 400, 400, 402, 402, 422, 422, 424, 424], "q = (1/2, 0, 1/2)": [83, 83, 85, 85, 87, 87, 92, 92, 98, 98, 99, 99, 99, 99, 105, 105, 132, 132, 134, 134, 137, 137, 140, 140, 150, 150, 152, 152, 153, 153, 155, 155, 200, 200, 201, 201, 211, 211, 213, 213, 229, 229, 229, 229, 229, 229, 230, 230, 363, 363, 364, 364, 366, 366, 367, 367, 373, 373, 375, 375, 378, 378, 379, 379, 401, 401, 402, 402, 422, 422, 424, 424]}, "dispersion_cm-1": {"(ζ, 0, 0)": {"ζ = 0": [0, 0, 0, 20, 26, 42, 51, 57, 61, 62, 63, 66, 75, 82, 85, 89, 91, 93, 98, 99, 104, 106, 118, 118, 136, 137, 139, 140, 144, 146, 149, 151, 184, 186, 188, 191, 199, 202, 214, 216, 228, 228, 229, 229, 262, 263, 263, 264, 362, 362, 363, 363, 369, 371, 373, 374, 376, 378, 378, 383, 396, 398, 399, 401, 401, 405, 420, 421, 435, 435, 443, 445], "ζ = 1/4*": [14, 20, 24, 32, 34, 40, 49, 53, 58, 60, 62, 64, 77, 83, 85, 88, 91, 93, 94, 96, 109, 110, 117, 117, 134, 135, 135, 139, 144, 146, 150, 153, 185, 186, 188, 190, 201, 205, 212, 214, 228, 228, 228, 229, 263, 263, 263, 264, 362, 362, 363, 363, 371, 372, 374, 374, 375, 377, 378, 380, 395, 396, 399, 400, 408, 411, 418, 422, 435, 436, 441, 442], "ζ = 1/2": [26, 26, 38, 38, 44, 44, 50, 50, 53, 53, 56, 56, 81, 81, 88, 88, 91, 91, 93, 93, 114, 114, 114, 114, 132, 132, 135, 135, 146, 146, 152, 152, 187, 187, 188, 188, 207, 207, 210, 210, 228, 228, 228, 228, 263, 263, 263, 263, 362, 362, 362, 362, 373, 373, 375, 375, 376, 376, 376, 376, 397, 397, 398, 398, 415, 415, 419, 419, 437, 437, 438, 438]}, "(0, ζ, 0)": {"ζ = 0": [0, 0, 0, 20, 26, 42, 51, 57, 61, 62, 63, 66, 75, 82, 85, 89, 91, 93, 98, 99, 104, 106, 118, 118, 136, 137, 139, 139, 144, 146, 149, 151, 184, 186, 188, 191, 199, 202, 214, 216, 228, 228, 229, 229, 262, 262, 264, 264, 362, 362, 363, 363, 371, 371, 373, 374, 376, 377, 378, 378, 396, 397, 400, 401, 401, 402, 420, 421, 433, 435, 443, 445], "ζ = 1/4*": [7, 9, 15, 18, 24, 39, 51, 56, 61, 63, 63, 65, 76, 81, 86, 88, 91, 93, 98, 99, 105, 106, 118, 118, 136, 137, 139, 140, 144, 146, 149, 150, 184, 186, 189, 191, 199, 202, 215, 215, 228, 228, 229, 229, 262, 262, 264, 264, 362, 362, 363, 363, 371, 371, 373, 374, 376, 377, 378, 378, 396, 397, 400, 400, 401, 402, 420, 421, 433, 435, 444, 445], "ζ = 1/2": [13, 13, 17, 17, 30, 30, 54, 54, 62, 62, 64, 64, 78, 78, 87, 87, 92, 92, 98, 98, 105, 105, 118, 118, 136, 136, 140, 140, 145, 145, 149, 149, 185, 185, 190, 190, 201, 201, 215, 215, 228, 228, 229, 229, 262, 262, 264, 264, 362, 362, 363, 363, 371, 371, 374, 374, 376, 376, 378, 378, 396, 396, 400, 400, 402, 402, 420, 420, 434, 434, 444, 444]}, "(0, 0, ζ)": {"ζ = 0": [0, 0, 0, 20, 26, 42, 51, 57, 61, 62, 63, 66, 75, 82, 85, 89, 91, 93, 98, 99, 104, 106, 118, 118, 136, 137, 139, 139, 144, 146, 149, 151, 184, 186, 188, 191, 199, 202, 214, 216, 228, 228, 229, 229, 262, 262, 263, 264, 362, 362, 363, 363, 369, 371, 373, 374, 376, 377, 378, 388, 396, 397, 399, 401, 401, 402, 420, 421, 433, 435, 443, 445], "ζ = 1/4*": [41, 53, 56, 58, 59, 60, 69, 71, 71, 74, 78, 80, 95, 97, 98, 99, 123, 125, 126, 127, 133, 134, 135, 135, 137, 143, 146, 149, 158, 158, 159, 160, 186, 187, 188, 189, 204, 205, 206, 208, 232, 232, 232, 232, 244, 244, 244, 245, 362, 362, 363, 363, 370, 370, 374, 374, 378, 379, 380, 380, 390, 391, 394, 397, 397, 399, 406, 407, 426, 426, 427, 429], "ζ = 1/2": [80, 82, 84, 84, 87, 88, 88, 89, 90, 90, 91, 101, 107, 109, 113, 113, 120, 126, 136, 137, 140, 141, 141, 144, 148, 150, 152, 153, 153, 153, 155, 155, 199, 199, 201, 202, 204, 206, 217, 218, 228, 228, 229, 229, 230, 230, 230, 230, 361, 361, 362, 362, 366, 367, 367, 368, 371, 375, 377, 377, 378, 379, 385, 386, 388, 388, 411, 411, 411, 411, 433, 436]}}, "density_of_states": {"bin_width_cm-1": 25, "percent_of_modes": [1, 3, 7, 10, 6, 13, 5, 5, 6, 9, 2, 0, 0, 0, 12, 12, 6, 4]}, "mean_frequency_cm-1": 225, "mean_frequency_by_element_cm-1": {"Si": 340, "As": 167}, "debye_temperature_of_the_mean_frequency_K": 431, "widest_gap_cm-1": 97, "branch_groups": [{"branches": 32, "range_cm-1": [0, 167], "kinetic_energy_percent": {"As": 87, "Si": 13}}, {"branches": 8, "range_cm-1": [184, 218], "kinetic_energy_percent": {"As": 99}}, {"branches": 8, "range_cm-1": [228, 264], "kinetic_energy_percent": {"As": 100}}, {"branches": 24, "range_cm-1": [361, 445], "kinetic_energy_percent": {"Si": 82, "As": 18}}], "zero_point_energy_meV_per_atom": 41.8, "vibrational_free_energy_meV_per_atom": {"50 K": 41, "100 K": 38, "200 K": 22, "298 K": -4, "600 K": -125, "1000 K": -342}, "vibrational_entropy_J_per_K_mol_atoms": {"50 K": 3.4, "100 K": 9.8, "200 K": 21.1, "298 K": 29.5, "600 K": 45.8, "1000 K": 58.3}, "isochoric_heat_capacity_J_per_K_mol_atoms": {"50 K": 6.1, "100 K": 12.7, "200 K": 19.5, "298 K": 22.1, "600 K": 24.2, "1000 K": 24.7}, "isochoric_specific_heat_at_298_K_J_per_g_K": 0.373, "mean_on_site_force_constant_N_per_m": {"Si": 212, "As": 161}, "rms_displacement_along_one_axis_at_298_K_Å": {"Si": 0.108, "As": 0.111}, "rms_displacement_along_one_axis_at_0_K_Å": {"Si": 0.05, "As": 0.044}, "rms_displacement_by_axis_at_298_K_Å": {"Si": {"a": 0.111, "b": 0.12, "c": 0.091}, "As": {"a": 0.116, "b": 0.119, "c": 0.097}}}, "ground_state": {"method": "r²SCAN+rVV10", "program": "dft", "energy_above_hull_meV_per_atom": 0, "magnetic_order": "none"}, "notes_on_the_results": {"notes": ["The optical frequencies at Γ are without the shift of the longitudinal modes, which takes none above the highest.", "The zone's boundary is listed only where a wave doubles the cell. The softest mode there has 84% of its kinetic energy on As and 16% on Si, and moves the atoms mostly along c.", "The displacements are rough, since they rest on long waves that slide layers, chains or molecules past one another."]}, "run_times": {"this_property": ["r²SCAN+rVV10 single point, 101 runs: from 22 s (24 atoms, 64 k-points) to 2.3 min (48 atoms, 32 k-points) on 16 vCPUs, summing to 97 min.", "r²SCAN DFPT permittivity and Born charges with their ground state (24 atoms, 40 k-points, further k-points of its own for the field's response): 92 s on 16 vCPUs (AMD EPYC).", "phonopy, phonon spectrum and thermal properties from given force constants (24 atoms): 4 s on 4 vCPUs (AMD EPYC).", "phonopy, phonon density of states from given force constants (24 atoms): 2 s on 4 vCPUs (AMD EPYC).", "phonopy, phonon dispersion from given force constants (24 atoms): 2 s on 4 vCPUs (AMD EPYC).", "Together these used 26 vCPU-hours."]}}